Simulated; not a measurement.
{"formula": "K3Ce2AcSe6", "space_group": "C2/m", "property": "relaxed structure and formation energy", "method": {"name": "r²SCAN+rVV10", "program": "dft", "known_error": "On compounds with a large volume per atom in our tests, it missed measured formation enthalpies by 0.06 eV per atom and volumes by 1.7% on average."}, "notes": ["A learned potential took the relaxation's first steps, and DFT finished it. No distortion of lower symmetry was looked for, except any that an order of spins or orbitals brings, so the crystal may be unstable against one.", "The values with spin–orbit coupling rest on a further run, with no atom moved and the spins started along c. All the others leave it out.", "The hull is built from a list of measured and predicted phases of these elements, in the same method. Most of those were relaxed by a learned potential and then loosely by DFT, which in a few left the potential's cell as it was.", "A label such as K1 counts that element's sites, in the structure's order.", "The formation energy is relative to bcc K, fcc Ce, fcc Ac and trigonal Se.", "Our list of phases has no other structure of this formula, so none was compared.", "r²SCAN leaves the 4f electron of trivalent Ce at the Fermi level, which can make an insulator a metal. A partly filled 4f shell has several states in r²SCAN, and a calculation can end in one that is up to 0.1 eV per atom above the lowest.", "Actinium has no stable isotope, so this crystal is radioactive.", "r²SCAN+rVV10 can choose the wrong magnetic order, or give one to a crystal that really has none.", "The moment on Ce is the spin alone, without the orbital moment, which opposes the spin and is usually larger."], "caution": "Some of these results are doubtful; see the notes after them.", "values": {"formation_energy_eV_per_atom": -2.047, "energy_above_hull_meV_per_atom": 4, "cohesive_energy_eV_per_atom": 4.67, "band_gap_eV": 1.08, "gap_is_direct": true, "least_direct_gap_eV": 1.08, "density_g_per_cm3": 4.74, "volume_Å3_per_atom": 32.07, "magnetic_order": "antiferromagnetic", "kind_of_order_is_decided_in_this_method": false, "net_moment_μB_per_formula_unit": 0.0, "formation_energy_with_spin_orbit_eV_per_atom": -2.045, "band_gap_with_spin_orbit_eV": 1.02, "dimensions_of_bonding": 3, "is_polar": false, "nearest_neighbours_Å": {"Ce–Se": 3.0, "Ac–Se": 3.1, "K–Se": 3.28}, "neighbours": {"K1": "6 Se (2 at 3.28 and 4 at 3.36 Å) [KSe₆ octahedron, angles 82 to 98°]", "K2": "6 Se (2 at 3.29, 2 at 3.35 and 2 at 3.37 Å) [KSe₆ octahedron, angles 82 to 98°]", "Ce": "6 Se (4 at 3.00 and 2 at 3.01 Å) [CeSe₆ octahedron, angles 85 to 93°]", "Ac": "6 Se at 3.10 Å [AcSe₆ octahedron, angles 85 to 95°]", "Se1": "2 Ce at 3.01 Å, 1 Ac at 3.10 Å and 3 K (1 at 3.28 and 2 at 3.35 Å)", "Se2": "2 Ce at 3.00 Å, 1 Ac at 3.10 Å and 3 K (1 at 3.29, 1 at 3.36 and 1 at 3.37 Å)"}, "lowest_mixture_of_other_formulas": [{"formula": "KCeSe2", "space_group": "R-3m", "share_of_atoms": 0.667, "formation_energy_eV_per_atom": -2.028, "structure_is_by_analogy": true}, {"formula": "KAcSe2", "space_group": "R-3m", "share_of_atoms": 0.333, "formation_energy_eV_per_atom": -2.096, "structure_is_by_analogy": true}], "energy_above_that_mixture_meV_per_atom": 4}, "structure": {"cell": {"a": 7.673, "b": 13.293, "c": 7.97, "beta": 108.78}, "sites": [["K", "2a", 0, 0, 0], ["K", "4g", 0, 0.3344, 0], ["Ce", "4h", 0, 0.1668, 0.5], ["Ac", "2d", 0, 0.5, 0.5], ["Se", "4i", 0.2294, 0, 0.7168], ["Se", "8j", 0.244, 0.3284, 0.7164]], "relaxed_in": "r²SCAN+rVV10", "before_relaxation": {"source": "a calculated one from the Alexandria database", "space_group": "C2/m", "cell": {"a": 7.715, "b": 13.364, "c": 8.103, "beta": 108.53}, "sites": [["K", "2a", 0, 0, 0], ["K", "4g", 0, 0.3343, 0], ["Ce", "4h", 0, 0.1668, 0.5], ["Ac", "2d", 0, 0.5, 0.5], ["Se", "4i", 0.2272, 0, 0.7125], ["Se", "8j", 0.2427, 0.3281, 0.712]]}}, "notes_on_the_results": {"notes": ["The lowest orders that were compared lie within 1 meV per magnetic atom of each other, so in this method the crystal would order only below about 10 K, if at all, unless other pairs of spins couple more strongly.", "Through its 6 Se, Ce shares edges with 3 Ce and 3 Ac. Through its 6 Se, Ac shares edges with 6 Ce. That count leaves out K.", "The magnetic order is undecided, since the lowest states are too close to rank with confidence.", "The gap depends on the order: in r²SCAN+rVV10 and on the same k-points, another state, with a net moment of 2.0 μB per formula unit, has a gap that is 0.12 eV narrower.", "The band gap is direct, at the zone-boundary point k = (0, 1, 0.5). The valence bands are as high at Γ, to within 0.01 eV. Here k is in the reciprocal axes of the conventional cell.", "Beside the open 4f shell of trivalent Ce, the gap in r²SCAN+rVV10 usually opens at the 4f levels, and one of this size was typically a third of HSE06's in our tests."]}, "run_times": {"relaxation_and_ground_state": ["The learned potential PET-MAD, first guess at the structure, which DFT may not use (12 atoms): 10 s on 4 vCPUs (AMD EPYC).", "r²SCAN+rVV10 single point, 4 runs (12 atoms): from 94 s (3×3×3 k-mesh, spin-polarised) to 2.6 min (36 k-points, spin-polarised, light settings) on 4 vCPUs (Intel Xeon), summing to 8.1 min.", "r²SCAN+rVV10 single point, 12 runs (spin-polarised): from 31 s (24 atoms, 18 k-points, light settings) to 79 s (24 atoms, 20 k-points, light settings) on 16 vCPUs, summing to 8.7 min.", "r²SCAN+rVV10 relaxation (12 atoms, 60 k-points, spin-polarised, 5 steps): 3.7 min on 16 vCPUs (Intel Xeon).", "r²SCAN+rVV10 single point with band energies, 3 runs (12 atoms, spin-polarised): from 31 s (3×3×3 k-mesh, bands at 10 k-points) to 2.7 min (108 k-points, bands at 53 k-points) on 16 vCPUs, summing to 4.9 min.", "r²SCAN+rVV10+SOC single point with band energies (12 atoms, 3×3×3 k-mesh, bands at 10 k-points): 11 min on 16 vCPUs (Intel Xeon).", "Together these used 8.1 vCPU-hours."]}}